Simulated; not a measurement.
{"series": "Cu adatoms on Rh(111), under strain", "what_changes": "the biaxial strain", "about": "These values are gathered from the members' own records, and the series may have further members that aren't given here. A pair of members is compared in the methods that have both. The methods disagree on it if two put it in opposite orders, each by more than any stated margin, and it's otherwise too close to tell if one is within that margin. Signs are counted likewise. A percentage is null where the mean size is within the margin. Agreement between methods doesn't show that they're right.", "quantities": [{"quantity": "barrier for hopping, in the easiest direction, in eV", "methods_and_checks": [{"for": ["3% of biaxial compression", "1.5% of biaxial compression", "1.5% of biaxial tension", "3% of biaxial tension"], "about": "Plane-wave PAW in the DFT code. Sites and paths were searched on a learned potential that was corrected to each member's first method, and were converged in every semilocal one, while any hybrid's values are single points. A barrier for hopping is the highest saddle on the lowest route that was found from the adatom's lowest site to a copy of it, less that site's energy. On flat faces, mostly of metals, r²SCAN+rVV10's barriers have a median error of 26% against 87 measurements, which misses our mark of 20%. No strained, capped, alloyed or partly covered metal was among them."}, {"for": ["no strain"], "about": "Plane-wave PAW in the DFT code. Sites and paths were searched on a learned potential that was corrected to each member's first method, and were converged in every semilocal one, while any hybrid's values are single points. A barrier for hopping is the highest saddle on the lowest route that was found from the adatom's lowest site to a copy of it, less that site's energy. On flat faces, mostly of metals, r²SCAN+rVV10's barriers have a median error of 26% against 87 measurements, which misses our mark of 20%."}], "members": [{"member": "3% of biaxial compression", "note": "Its own record lists a doubt.", "PBEsol": 0.111, "r²SCAN+rVV10": 0.11, "RPBE": 0.092}, {"member": "1.5% of biaxial compression", "note": "Its own record lists a doubt.", "PBEsol": 0.117, "r²SCAN+rVV10": 0.116, "RPBE": 0.097}, {"member": "no strain", "note": "Its own record lists a doubt.", "PBEsol": 0.121, "r²SCAN+rVV10": 0.12, "RPBE": 0.101}, {"member": "1.5% of biaxial tension", "note": "Its own record lists a doubt.", "PBEsol": 0.124, "r²SCAN+rVV10": 0.124, "RPBE": 0.103}, {"member": "3% of biaxial tension", "note": "Its own record lists a doubt.", "PBEsol": 0.121, "r²SCAN+rVV10": 0.123, "RPBE": 0.102}], "agreement": {"margin": 0.02, "all methods": {"on_each_member's_sign": {"agree": 5, "disagree": 0}, "on_each_pair's_order": {"agree": 0, "disagree": 0, "too_close_to_tell": 10}}, "r²SCAN+rVV10 against PBEsol": {"on_each_member's_sign": {"agree": 5, "disagree": 0}, "on_each_pair's_order": {"agree": 0, "disagree": 0, "too_close_to_tell": 10}, "mean_difference": -0.0002, "mean_absolute_difference_as_percent_of_the_mean_size": 0.8, "mean_absolute_difference_in_changes_between_members_as_percent_of_their_mean_size": null}, "RPBE against PBEsol": {"on_each_member's_sign": {"agree": 5, "disagree": 0}, "on_each_pair's_order": {"agree": 0, "disagree": 0, "too_close_to_tell": 10}, "mean_difference": -0.0198, "mean_absolute_difference_as_percent_of_the_mean_size": 16.7, "mean_absolute_difference_in_changes_between_members_as_percent_of_their_mean_size": null}}}, {"quantity": "adsorption energy, in eV", "methods_and_checks": ["Plane-wave PAW in the DFT code. Sites and paths were searched on a learned potential that was corrected to each member's first method, and were converged in every semilocal one, while any hybrid's values are single points. An adsorption energy is from the clean slab and the free atom, and is negative where the atom binds. Against 26 measured adsorption energies of metal atoms, nearly all on metals, r²SCAN+rVV10's median error is 26% (0.53 eV; always guessing the measured median gives 15%), and it binds too strongly in 21. That misses our mark of 10%."], "members": [{"member": "3% of biaxial compression", "note": "Its own record lists a doubt.", "PBEsol": -3.364, "r²SCAN+rVV10": -3.417, "RPBE": -2.56}, {"member": "1.5% of biaxial compression", "note": "Its own record lists a doubt.", "PBEsol": -3.4, "r²SCAN+rVV10": -3.437, "RPBE": -2.573}, {"member": "no strain", "note": "Its own record lists a doubt.", "PBEsol": -3.428, "r²SCAN+rVV10": -3.449, "RPBE": -2.582}, {"member": "1.5% of biaxial tension", "note": "Its own record lists a doubt.", "PBEsol": -3.447, "r²SCAN+rVV10": -3.458, "RPBE": -2.596}, {"member": "3% of biaxial tension", "note": "Its own record lists a doubt.", "PBEsol": -3.467, "r²SCAN+rVV10": -3.451, "RPBE": -2.61}], "agreement": {"margin": 0.02, "all methods": {"on_each_member's_sign": {"agree": 5, "disagree": 0}, "on_each_pair's_order": {"agree": 4, "disagree": 0, "too_close_to_tell": 6}}, "r²SCAN+rVV10 against PBEsol": {"on_each_member's_sign": {"agree": 5, "disagree": 0}, "on_each_pair's_order": {"agree": 4, "disagree": 0, "too_close_to_tell": 6}, "mean_difference": -0.0212, "mean_absolute_difference_as_percent_of_the_mean_size": 0.8, "mean_absolute_difference_in_changes_between_members_as_percent_of_their_mean_size": 64.8}, "RPBE against PBEsol": {"on_each_member's_sign": {"agree": 5, "disagree": 0}, "on_each_pair's_order": {"agree": 6, "disagree": 0, "too_close_to_tell": 4}, "mean_difference": 0.837, "mean_absolute_difference_as_percent_of_the_mean_size": 24.5, "mean_absolute_difference_in_changes_between_members_as_percent_of_their_mean_size": 51.4}}}]}